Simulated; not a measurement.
{"material": "amorphous Ti₀.₆Si₀.₄O₂ on SiGe", "family": "amorphous insulators on silicon, germanium and other cubic channels", "design": {"channel": "SiGe", "host": "Ti", "guest": "Si", "share": 0.4, "nitrogen": 0}, "what": "one periodic stack of amorphous Ti₀.₆Si₀.₄O₂ and SiGe(001), with two interfaces", "formula": "Ti25Ge44O100Si61", "method": "A stack is periodic, with two abrupt interfaces on SiGe(001), and has no native oxide, interlayer, hydrogen or fixed charge. The insulator has just enough extra anions to take the electrons of the faces' cut bonds. The channel is an unstrained, ordered cell of eight atoms, and not a random alloy. The insulator was melted and quenched between the faces by the learned potential PET-MAD, with every mass set to 25 u, under restraints that keep the channel whole, its back bonds free of anions, the anions apart and the film unpolarised. Then r²SCAN relaxed it for up to about eight steps at one k-point, with the channel's inner planes held, and lined up the two sides by the potentials at their atoms. The insulator's edges are medians over 6 cells of the glass alone, which PET-MAD quenched and r²SCAN relaxed. They are from PBE0 with 1/ε∞ of exact exchange, in one snapshot of PET-MAD's zero-point and 300 K vibrations. The channel's edges are HSE06's at r²SCAN's lattice, with the valence edge raised as spin–orbit coupling raises r²SCAN's. The code is our DFT code, but for the channel's lattice and spin–orbit shift and the glass's ε∞, which are VASP's.", "check_against_measurements": {"summary": "This method failed its check, against internal photoemission from one group on 12 channels and photoemission from seven groups on silicon. Between channels, a change in the insulator's conduction edge over the channel's valence edge was 0.68 eV off (root mean square), where 0.5 was allowed and predicting no change gives 0.70. A change of insulator was 0.69 eV off for electrons, against 0.64, and 0.87 for holes, against 0.92. Without silica, both were about twice as far off as predicting no change. Against internal photoemission, the conduction edges of insulators other than silica lay 0.5 eV too low on silicon, on average, and 0.5 eV too high on germanium. Barriers for holes were 0.7 eV too high on average, and Al₂O₃'s and HfO₂'s on silicon 0.9 to 2.3 eV too high. Nine of the alloy channels weren't compared, SiGe among them. The channel's gap, which the barrier for electrons subtracts, is unchecked, as are the density, the permittivity and the bonds.", "properties": {}}, "caveats": ["The potential feels no long-range field, and it sets where the ions near the interface end up, and so the interface's dipole. Melting eight pairs again in r²SCAN moved their mean barriers by up to 0.7 eV, and the standard errors leave that out.", "A stack has a gap if r²SCAN gives it over 0.3 eV at its one k-point. The others are averaged in, and the mean is unsound if they are the majority.", "By our own rule, a cell is partly crystallised if its cations' strongest Bragg peak is over half a perfect crystal's. Glassy ones have 0.15 to 0.4 of it, and some lie between.", "The hybrid's gaps of these glasses can miss those of real films by about 2 eV either way. Silica's is 9.9 eV against a measured 8.9 (Afanas'ev and Stesmans, 2000)."], "this_stack": {"electron_barrier_ev": 0.568, "hole_barrier_ev": 4.671, "r2scan_gap_at_one_k_point_ev": 0.033}, "mean_of_all_stacks": {"electron_barrier_ev": 1.053, "hole_barrier_ev": 4.185, "percent_with_a_gap": 60.0}, "partly_crystallised": false, "strongest_bragg_peak_of_the_cations": 0.167, "mean_atom_of_the_channel_faces": {"bonds_to_insulator_anions": 2.125, "bonds_to_insulator_cations": 0.0, "bonds_along_the_face": 0.0, "share_with_under_four_bonds": 0.0}, "largest_force_left_ev_angstrom": 0.121, "quench_ps": 13.8, "structure_from_learned_potential": {"lattice_angstrom": [[11.106, 0.0, 0.0], [0.0, 11.106, 0.0], [0.0, 0.0, 32.827]], "sites_fractional": [["Si", 0.9556, 0.9853, 0.4241], ["Ge", 0.2559, 0.2542, 0.4207], ["Si", 0.0205, 0.4999, 0.4219], ["Ge", 0.22, 0.7166, 0.4282], ["Si", 0.5144, 0.0269, 0.4191], ["Ge", 0.7277, 0.2304, 0.4205], ["Si", 0.5101, 0.538, 0.4277], ["Ge", 0.7489, 0.7414, 0.4243], ["Si", 0.134, 0.3833, 0.3771], ["Ge", 0.3783, 0.1266, 0.3762], ["Si", 0.1127, 0.8777, 0.3877], ["Ge", 0.3745, 0.6304, 0.3815], ["Si", 0.6082, 0.384, 0.385], ["Ge", 0.8773, 0.1268, 0.3768], ["Si", 0.6203, 0.8735, 0.3831], ["Ge", 0.8802, 0.6167, 0.3824], ["Si", 0.007, 0.2537, 0.3381], ["Ge", 0.2416, 0.9939, 0.3404], ["Si", 0.0022, 0.7496, 0.341], ["Ge", 0.2541, 0.5073, 0.3365], ["Si", 0.5044, 0.2553, 0.3381], ["Ge", 0.7433, 0.9977, 0.3383], ["Si", 0.5012, 0.7528, 0.3394], ["Ge", 0.7447, 0.4976, 0.3407], ["Si", 0.1223, 0.125, 0.296], ["Ge", 0.3778, 0.375, 0.296], ["Si", 0.1223, 0.625, 0.296], ["Ge", 0.3778, 0.875, 0.296], ["Si", 0.6223, 0.125, 0.296], ["Ge", 0.8778, 0.375, 0.296], ["Si", 0.6223, 0.625, 0.296], ["Ge", 0.8778, 0.875, 0.296], ["Si", 0.0027, 0.0, 0.2537], ["Ge", 0.2472, 0.25, 0.2537], ["Si", 0.0027, 0.5, 0.2537], ["Ge", 0.2472, 0.75, 0.2537], ["Si", 0.5027, 0.0, 0.2537], ["Ge", 0.7472, 0.25, 0.2537], ["Si", 0.5027, 0.5, 0.2537], ["Ge", 0.7472, 0.75, 0.2537], ["Si", 0.1223, 0.375, 0.2114], ["Ge", 0.3778, 0.125, 0.2114], ["Si", 0.1223, 0.875, 0.2114], ["Ge", 0.3778, 0.625, 0.2114], ["Si", 0.6223, 0.375, 0.2114], ["Ge", 0.8778, 0.125, 0.2114], ["Si", 0.6223, 0.875, 0.2114], ["Ge", 0.8778, 0.625, 0.2114], ["Si", 0.0027, 0.25, 0.1692], ["Ge", 0.2472, 0.0, 0.1692], ["Si", 0.0027, 0.75, 0.1692], ["Ge", 0.2472, 0.5, 0.1692], ["Si", 0.5027, 0.25, 0.1692], ["Ge", 0.7472, 0.0, 0.1692], ["Si", 0.5027, 0.75, 0.1692], ["Ge", 0.7472, 0.5, 0.1692], ["Si", 0.1223, 0.125, 0.1269], ["Ge", 0.3778, 0.375, 0.1269], ["Si", 0.1223, 0.625, 0.1269], ["Ge", 0.3778, 0.875, 0.1269], ["Si", 0.6223, 0.125, 0.1269], ["Ge", 0.8778, 0.375, 0.1269], ["Si", 0.6223, 0.625, 0.1269], ["Ge", 0.8778, 0.875, 0.1269], ["Si", 0.999, 0.0023, 0.086], ["Ge", 0.2569, 0.2401, 0.0845], ["Si", 0.0086, 0.49, 0.0863], ["Ge", 0.2538, 0.7473, 0.0811], ["Si", 0.4999, 0.002, 0.0856], ["Ge", 0.7438, 0.2558, 0.084], ["Si", 0.4995, 0.5077, 0.0837], ["Ge", 0.7563, 0.7357, 0.0844], ["Si", 0.1355, 0.3718, 0.0455], ["Ge", 0.3806, 0.1143, 0.038], ["Si", 0.1006, 0.8617, 0.0449], ["Ge", 0.3985, 0.6322, 0.034], ["Si", 0.6089, 0.3766, 0.0424], ["Ge", 0.8902, 0.1424, 0.0447], ["Si", 0.6312, 0.8785, 0.0506], ["Ge", 0.8784, 0.5908, 0.0408], ["Si", 0.0408, 0.2321, 0.0017], ["Ge", 0.2147, 0.9971, 0.0043], ["Si", 0.0195, 0.7013, 0.0024], ["Ge", 0.2503, 0.4976, 0.9994], ["Si", 0.4692, 0.2786, 0.9992], ["Ge", 0.7577, 0.0067, 0.0121], ["Si", 0.5596, 0.7639, 0.9974], ["Ge", 0.753, 0.445, 0.9907], ["O", 0.2761, 0.5294, 0.8638], ["O", 0.1672, 0.2498, 0.8939], ["O", 0.6287, 0.0732, 0.6285], ["O", 0.1725, 0.9759, 0.8905], ["O", 0.0572, 0.0586, 0.5709], ["O", 0.7057, 0.1786, 0.9037], ["O", 0.4389, 0.1443, 0.7745], ["O", 0.0044, 0.3111, 0.9619], ["O", 0.8868, 0.0984, 0.8476], ["O", 0.1631, 0.8551, 0.6114], ["O", 0.3601, 0.3671, 0.9931], ["Ti", 0.1374, 0.1942, 0.5553], ["Ti", 0.5311, 0.4299, 0.587], ["O", 0.5297, 0.2938, 0.7132], ["O", 0.9505, 0.4109, 0.6707], ["Ti", 0.0574, 0.8979, 0.566], ["O", 0.0205, 0.8988, 0.8221], ["Ti", 0.2288, 0.2042, 0.6618], ["O", 0.4466, 0.5925, 0.8056], ["O", 0.7356, 0.986, 0.5045], ["O", 0.6648, 0.0716, 0.9744], ["O", 0.5816, 0.294, 0.6117], ["O", 0.7849, 0.2381, 0.4731], ["O", 0.5715, 0.738, 0.8923], ["O", 0.1234, 0.205, 0.4455], ["Ti", 0.7611, 0.2053, 0.8519], ["O", 0.5873, 0.1157, 0.836], ["Si", 0.0208, 0.5375, 0.6597], ["O", 0.8798, 0.7568, 0.7839], ["O", 0.7827, 0.7361, 0.4776], ["O", 0.3835, 0.7869, 0.7429], ["O", 0.4275, 0.5046, 0.4675], ["Ti", 0.4846, 0.0252, 0.6502], ["Si", 0.6725, 0.1993, 0.951], ["O", 0.2418, 0.9038, 0.9615], ["O", 0.4503, 0.3279, 0.8257], ["O", 0.2927, 0.7369, 0.4764], ["O", 0.9353, 0.7119, 0.9612], ["O", 0.7837, 0.3646, 0.8605], ["O", 0.6914, 0.9785, 0.7529], ["Ti", 0.2014, 0.7033, 0.7195], ["Si", 0.0182, 0.7669, 0.8007], ["O", 0.303, 0.6476, 0.6542], ["O", 0.1035, 0.5878, 0.6977], ["O", 0.1481, 0.0589, 0.6591], ["O", 0.5803, 0.5153, 0.7396], ["O", 0.4927, 0.4872, 0.6676], ["O", 0.3027, 0.709, 0.5608], ["O", 0.9262, 0.6469, 0.6529], ["Ti", 0.7617, 0.8248, 0.7539], ["O", 0.1762, 0.2629, 0.6081], ["Ti", 0.3923, 0.0509, 0.5069], ["Si", 0.2833, 0.7961, 0.521], ["O", 0.6215, 0.6246, 0.435], ["O", 0.4829, 0.9222, 0.8083], ["O", 0.7556, 0.6391, 0.8591], ["Si", 0.2178, 0.8589, 0.9157], ["O", 0.4995, 0.7199, 0.6154], ["O", 0.4993, 0.3762, 0.5353], ["Si", 0.5837, 0.4253, 0.701], ["O", 0.9126, 0.8369, 0.5538], ["O", 0.7488, 0.2179, 0.7925], ["Ti", 0.7158, 0.4957, 0.8857], ["Ti", 0.793, 0.1262, 0.7527], ["O", 0.1407, 0.6305, 0.9951], ["O", 0.9645, 0.3955, 0.4507], ["O", 0.1744, 0.84, 0.6909], ["Ti", 0.4189, 0.1773, 0.7214], ["Si", 0.4563, 0.1846, 0.8216], ["O", 0.2673, 0.4014, 0.6611], ["O", 0.8368, 0.2243, 0.7102], ["O", 0.1249, 0.1212, 0.9858], ["O", 0.1144, 0.5977, 0.4421], ["O", 0.8657, 0.875, 0.4233], ["Ti", 0.3684, 0.3926, 0.5037], ["Ti", 0.4732, 0.6307, 0.7549], ["O", 0.8053, 0.2492, 0.6332], ["Ti", 0.2007, 0.1174, 0.8657], ["O", 0.2617, 0.1303, 0.5293], ["O", 0.3568, 0.1224, 0.8496], ["Si", 0.8703, 0.7802, 0.6585], ["O", 0.0285, 0.489, 0.892], ["O", 0.5528, 0.4863, 0.8795], ["Ti", 0.4998, 0.8973, 0.754], ["Si", 0.5717, 0.9685, 0.8446], ["O", 0.378, 0.4844, 0.5977], ["Si", 0.706, 0.7671, 0.8744], ["O", 0.3931, 0.9167, 0.6278], ["O", 0.117, 0.7472, 0.7637], ["O", 0.4925, 0.8378, 0.9609], ["O", 0.9692, 0.8882, 0.6507], ["O", 0.6172, 0.1185, 0.4385], ["O", 0.7374, 0.5032, 0.9399], ["Si", 0.8133, 0.791, 0.9577], ["Ti", 0.131, 0.6073, 0.8773], ["O", 0.4178, 0.9949, 0.4548], ["Ti", 0.4237, 0.4811, 0.8466], ["O", 0.3804, 0.9031, 0.5293], ["O", 0.3464, 0.8104, 0.8977], ["O", 0.1073, 0.1165, 0.8203], ["O", 0.9273, 0.0494, 0.7701], ["Si", 0.481, 0.8363, 0.912], ["O", 0.7175, 0.4155, 0.6832], ["O", 0.5281, 0.1243, 0.5204], ["O", 0.3868, 0.1594, 0.6557], ["O", 0.7673, 0.2884, 0.9741], ["O", 0.2354, 0.3893, 0.5422], ["O", 0.5357, 0.2535, 0.9555], ["Ti", 0.3436, 0.757, 0.6126], ["Si", 0.3486, 0.5183, 0.674], ["Ti", 0.6496, 0.702, 0.5968], ["O", 0.7333, 0.1752, 0.562], ["O", 0.2617, 0.2187, 0.7166], ["O", 0.3487, 0.2747, 0.4661], ["O", 0.1488, 0.8552, 0.5238], ["O", 0.1337, 0.7421, 0.9091], ["O", 0.6898, 0.8787, 0.8409], ["O", 0.2128, 0.4659, 0.9466], ["Si", 0.8307, 0.3254, 0.6746], ["O", 0.655, 0.7774, 0.5494], ["Si", 0.9848, 0.0394, 0.8159], ["O", 0.0961, 0.5175, 0.6173], ["Ti", 0.6899, 0.1364, 0.5101], ["O", 0.6931, 0.7252, 0.9778], ["O", 0.5228, 0.9623, 0.8908], ["Si", 0.6897, 0.1957, 0.6085], ["Ti", 0.9807, 0.2342, 0.4713], ["Ti", 0.7796, 0.8347, 0.5195], ["O", 0.7557, 0.7851, 0.6291], ["O", 0.8192, 0.8021, 0.7045], ["Ti", 0.224, 0.4276, 0.5983], ["O", 0.8497, 0.9115, 0.9819], ["O", 0.6523, 0.539, 0.5882], ["O", 0.479, 0.0108, 0.7082], ["O", 0.6041, 0.7594, 0.7544], ["Si", 0.1143, 0.9158, 0.6543], ["O", 0.0546, 0.6639, 0.8326], ["O", 0.0203, 0.2567, 0.5232], ["O", 0.9587, 0.0619, 0.4659], ["O", 0.3384, 0.5646, 0.7229], ["Ti", 0.103, 0.3746, 0.9228], ["O", 0.7888, 0.8206, 0.9103]]}, "structure_after_r2scan": {"lattice_angstrom": [[11.106, 0.0, 0.0], [0.0, 11.106, 0.0], [0.0, 0.0, 32.827]], "sites_fractional": [["Si", 0.9553, 0.9826, 0.4243], ["Ge", 0.2543, 0.252, 0.4185], ["Si", 0.0235, 0.497, 0.4206], ["Ge", 0.2192, 0.7152, 0.4259], ["Si", 0.5136, 0.0246, 0.4189], ["Ge", 0.7267, 0.229, 0.4199], ["Si", 0.5117, 0.5378, 0.4236], ["Ge", 0.7501, 0.739, 0.4227], ["Si", 0.1351, 0.3819, 0.3757], ["Ge", 0.3781, 0.1241, 0.3756], ["Si", 0.1123, 0.8761, 0.3877], ["Ge", 0.3731, 0.6322, 0.3796], ["Si", 0.6103, 0.381, 0.3843], ["Ge", 0.8776, 0.1268, 0.3773], ["Si", 0.6209, 0.8726, 0.3832], ["Ge", 0.8816, 0.6149, 0.3819], ["Si", 0.0063, 0.2528, 0.3377], ["Ge", 0.2402, 0.9916, 0.34], ["Si", 0.002, 0.7487, 0.3406], ["Ge", 0.2541, 0.5066, 0.3356], ["Si", 0.5033, 0.2543, 0.3378], ["Ge", 0.7428, 0.9976, 0.3384], ["Si", 0.5017, 0.7544, 0.3387], ["Ge", 0.7452, 0.4964, 0.3401], ["Si", 0.1223, 0.125, 0.296], ["Ge", 0.3778, 0.375, 0.296], ["Si", 0.1223, 0.625, 0.296], ["Ge", 0.3778, 0.875, 0.296], ["Si", 0.6223, 0.125, 0.296], ["Ge", 0.8778, 0.375, 0.296], ["Si", 0.6223, 0.625, 0.296], ["Ge", 0.8778, 0.875, 0.296], ["Si", 0.0027, 0.0, 0.2537], ["Ge", 0.2472, 0.25, 0.2537], ["Si", 0.0027, 0.5, 0.2537], ["Ge", 0.2472, 0.75, 0.2537], ["Si", 0.5027, 0.0, 0.2537], ["Ge", 0.7472, 0.25, 0.2537], ["Si", 0.5027, 0.5, 0.2537], ["Ge", 0.7472, 0.75, 0.2537], ["Si", 0.1223, 0.375, 0.2114], ["Ge", 0.3778, 0.125, 0.2114], ["Si", 0.1223, 0.875, 0.2114], ["Ge", 0.3778, 0.625, 0.2114], ["Si", 0.6223, 0.375, 0.2114], ["Ge", 0.8778, 0.125, 0.2114], ["Si", 0.6223, 0.875, 0.2114], ["Ge", 0.8778, 0.625, 0.2114], ["Si", 0.0027, 0.25, 0.1692], ["Ge", 0.2472, 0.0, 0.1692], ["Si", 0.0027, 0.75, 0.1692], ["Ge", 0.2472, 0.5, 0.1692], ["Si", 0.5027, 0.25, 0.1692], ["Ge", 0.7472, 0.0, 0.1692], ["Si", 0.5027, 0.75, 0.1692], ["Ge", 0.7472, 0.5, 0.1692], ["Si", 0.1223, 0.125, 0.1269], ["Ge", 0.3778, 0.375, 0.1269], ["Si", 0.1223, 0.625, 0.1269], ["Ge", 0.3778, 0.875, 0.1269], ["Si", 0.6223, 0.125, 0.1269], ["Ge", 0.8778, 0.375, 0.1269], ["Si", 0.6223, 0.625, 0.1269], ["Ge", 0.8778, 0.875, 0.1269], ["Si", 0.9975, 0.0035, 0.0857], ["Ge", 0.2562, 0.2408, 0.0845], ["Si", 0.0051, 0.4925, 0.0861], ["Ge", 0.2517, 0.7496, 0.081], ["Si", 0.4981, 0.0034, 0.0858], ["Ge", 0.7446, 0.2556, 0.0841], ["Si", 0.4991, 0.5087, 0.0833], ["Ge", 0.754, 0.7374, 0.0843], ["Si", 0.1349, 0.3752, 0.0461], ["Ge", 0.3784, 0.1137, 0.0372], ["Si", 0.0976, 0.8624, 0.0443], ["Ge", 0.3976, 0.6365, 0.0332], ["Si", 0.6063, 0.3734, 0.0426], ["Ge", 0.8892, 0.1442, 0.0432], ["Si", 0.63, 0.8823, 0.0501], ["Ge", 0.8727, 0.5923, 0.0403], ["Si", 0.041, 0.2391, 0.002], ["Ge", 0.2098, 0.0005, 0.005], ["Si", 0.0147, 0.7016, 0.0026], ["Ge", 0.2504, 0.4998, 0.0008], ["Si", 0.4668, 0.2779, 0.9995], ["Ge", 0.756, 0.0086, 0.0108], ["Si", 0.557, 0.7707, 0.997], ["Ge", 0.7451, 0.4449, 0.9901], ["O", 0.2716, 0.5412, 0.861], ["O", 0.1747, 0.2606, 0.8957], ["O", 0.6256, 0.0762, 0.6265], ["O", 0.1698, 0.9829, 0.8897], ["O", 0.0421, 0.0507, 0.5677], ["O", 0.7002, 0.1836, 0.9012], ["O", 0.4346, 0.1555, 0.7716], ["O", 0.0068, 0.3199, 0.962], ["O", 0.8835, 0.1062, 0.8444], ["O", 0.1569, 0.8581, 0.6072], ["O", 0.358, 0.3669, 0.9929], ["Ti", 0.129, 0.1817, 0.5531], ["Ti", 0.5296, 0.4318, 0.5817], ["O", 0.5284, 0.2992, 0.7088], ["O", 0.9421, 0.4237, 0.6626], ["Ti", 0.0521, 0.891, 0.5614], ["O", 0.0228, 0.9168, 0.8142], ["Ti", 0.2285, 0.2138, 0.6576], ["O", 0.444, 0.5977, 0.8017], ["O", 0.7341, 0.9796, 0.501], ["O", 0.6684, 0.0695, 0.9707], ["O", 0.579, 0.2949, 0.6059], ["O", 0.7843, 0.2345, 0.4723], ["O", 0.5652, 0.7443, 0.892], ["O", 0.1242, 0.1993, 0.4441], ["Ti", 0.7545, 0.2104, 0.8492], ["O", 0.5812, 0.1205, 0.8338], ["Si", 0.0157, 0.5469, 0.651], ["O", 0.8712, 0.773, 0.7809], ["O", 0.7861, 0.7234, 0.4762], ["O", 0.3613, 0.7866, 0.7406], ["O", 0.4267, 0.5094, 0.4633], ["Ti", 0.4808, 0.0268, 0.6478], ["Si", 0.6695, 0.2001, 0.9492], ["O", 0.2355, 0.9094, 0.9611], ["O", 0.4487, 0.336, 0.8238], ["O", 0.2958, 0.7382, 0.4736], ["O", 0.9322, 0.7104, 0.9606], ["O", 0.7726, 0.3709, 0.8574], ["O", 0.7229, 0.9871, 0.746], ["Ti", 0.1912, 0.709, 0.7143], ["Si", 0.0117, 0.7811, 0.7962], ["O", 0.2979, 0.6517, 0.6498], ["O", 0.0942, 0.5965, 0.6901], ["O", 0.1433, 0.0666, 0.6533], ["O", 0.5736, 0.5238, 0.7343], ["O", 0.4839, 0.4916, 0.6632], ["O", 0.2896, 0.7066, 0.5576], ["O", 0.9248, 0.6574, 0.641], ["Ti", 0.7559, 0.829, 0.747], ["O", 0.179, 0.2671, 0.6006], ["Ti", 0.3917, 0.0475, 0.5064], ["Si", 0.2794, 0.7957, 0.518], ["O", 0.6215, 0.6254, 0.4324], ["O", 0.4776, 0.9279, 0.8055], ["O", 0.747, 0.644, 0.8582], ["Si", 0.2119, 0.8653, 0.9154], ["O", 0.492, 0.7212, 0.6089], ["O", 0.5024, 0.3804, 0.5302], ["Si", 0.5773, 0.4315, 0.696], ["O", 0.9091, 0.8237, 0.5512], ["O", 0.7417, 0.2213, 0.7899], ["Ti", 0.7068, 0.5002, 0.8843], ["Ti", 0.803, 0.1425, 0.7491], ["O", 0.1371, 0.6317, 0.9957], ["O", 0.9661, 0.3926, 0.4494], ["O", 0.1667, 0.8471, 0.6861], ["Ti", 0.4153, 0.1823, 0.7174], ["Si", 0.4524, 0.1923, 0.8188], ["O", 0.2594, 0.4037, 0.657], ["O", 0.8365, 0.2465, 0.7072], ["O", 0.1236, 0.1272, 0.9861], ["O", 0.1167, 0.5953, 0.4411], ["O", 0.8619, 0.8748, 0.4253], ["Ti", 0.3693, 0.3982, 0.4988], ["Ti", 0.4644, 0.635, 0.7506], ["O", 0.7997, 0.2529, 0.6298], ["Ti", 0.202, 0.1275, 0.867], ["O", 0.2586, 0.1277, 0.527], ["O", 0.3545, 0.1295, 0.8474], ["Si", 0.865, 0.786, 0.652], ["O", 0.0307, 0.499, 0.8903], ["O", 0.5424, 0.4964, 0.8781], ["Ti", 0.4741, 0.8975, 0.751], ["Si", 0.5628, 0.9734, 0.843], ["O", 0.3767, 0.4824, 0.5942], ["Si", 0.6996, 0.7726, 0.8742], ["O", 0.3859, 0.9168, 0.6269], ["O", 0.1046, 0.7507, 0.7583], ["O", 0.4888, 0.8443, 0.9605], ["O", 0.9617, 0.8972, 0.646], ["O", 0.6155, 0.117, 0.4387], ["O", 0.7306, 0.5034, 0.9382], ["Si", 0.8104, 0.7899, 0.9574], ["Ti", 0.1256, 0.6196, 0.8737], ["O", 0.4166, 0.993, 0.4547], ["Ti", 0.4181, 0.4894, 0.8441], ["O", 0.3774, 0.8999, 0.5298], ["O", 0.3398, 0.8133, 0.898], ["O", 0.1083, 0.1356, 0.8224], ["O", 0.9462, 0.0892, 0.7665], ["Si", 0.4745, 0.8424, 0.9117], ["O", 0.7101, 0.427, 0.6769], ["O", 0.5267, 0.1216, 0.5198], ["O", 0.3845, 0.1629, 0.6519], ["O", 0.7643, 0.2898, 0.9721], ["O", 0.2352, 0.411, 0.5345], ["O", 0.5324, 0.2514, 0.9555], ["Ti", 0.3362, 0.7613, 0.6085], ["Si", 0.3398, 0.5207, 0.6696], ["Ti", 0.6439, 0.704, 0.5923], ["O", 0.734, 0.1686, 0.5592], ["O", 0.2585, 0.2213, 0.7129], ["O", 0.3481, 0.2763, 0.4635], ["O", 0.1455, 0.8577, 0.5187], ["O", 0.1261, 0.7497, 0.9077], ["O", 0.6817, 0.885, 0.8411], ["O", 0.2154, 0.4733, 0.9467], ["Si", 0.8245, 0.338, 0.6692], ["O", 0.649, 0.7752, 0.5443], ["Si", 0.9882, 0.0593, 0.8129], ["O", 0.0949, 0.5223, 0.61], ["Ti", 0.6888, 0.1303, 0.5073], ["O", 0.6878, 0.726, 0.9769], ["O", 0.5114, 0.968, 0.889], ["Si", 0.6866, 0.1957, 0.6049], ["Ti", 0.9822, 0.2309, 0.4692], ["Ti", 0.7786, 0.8278, 0.516], ["O", 0.7451, 0.7946, 0.6249], ["O", 0.82, 0.7907, 0.6992], ["Ti", 0.2211, 0.4321, 0.5897], ["O", 0.848, 0.9083, 0.9824], ["O", 0.6506, 0.5417, 0.585], ["O", 0.4722, 0.0126, 0.7068], ["O", 0.5884, 0.7732, 0.7479], ["Si", 0.1078, 0.9246, 0.6494], ["O", 0.048, 0.682, 0.8297], ["O", 0.023, 0.2582, 0.5214], ["O", 0.9607, 0.0582, 0.4666], ["O", 0.3293, 0.5679, 0.7185], ["Ti", 0.1044, 0.386, 0.9232], ["O", 0.7846, 0.822, 0.9102]]}, "definitions": "The barrier for holes is the channel's valence edge less the insulator's, and that for electrons is the insulator's conduction edge less the channel's. By our own rule, the glass's valence edge passes over one filled level for every 20 anions, which in oxides usually puts it 0.2 to 0.7 eV under the highest, and with nitrogen can put it further. Its conduction edge passes over up to as many empty levels that are spread over fewer than ten atoms.", "run_times": ["r²SCAN and HSE06 on the channel's crystal in our DFT code (8 atoms): 40 s on 16 vCPUs (AMD EPYC).", "melt, quench and vibrations of the glass with PET-MAD, 6 runs (105 atoms): 3,016 to 3,149 s each on 4 vCPUs (AMD EPYC).", "r²SCAN relaxation of the glass in our DFT code, 6 runs (105 atoms): 225 to 812 s each on 16 vCPUs (AMD EPYC, Intel Xeon).", "levels of the glass in our DFT code, once with HSE06 and twice with dielectric-dependent PBE0, 6 runs (105 atoms): 251 to 456 s each on 16 vCPUs (AMD EPYC, Intel Xeon).", "melt and quench of the insulator on the channel with PET-MAD, 10 runs (230 atoms): 856 to 1,502 s each on 16 vCPUs (AMD EPYC).", "r²SCAN relaxation of the stack in our DFT code, 10 runs (230 atoms): 197 to 857 s each on 16 vCPUs (AMD EPYC, Intel Xeon)."]}